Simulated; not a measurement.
{"formula": "BaTiO3", "space_group": "P4mm", "property": "dielectric response", "method": {"name": "r²SCAN perturbation theory, at 0 K", "program": "dft"}, "notes": ["The indices and the reflectance, at normal incidence, hold well below the gap and above the vibrations, and the polarisability is by Clausius and Mossotti's relation. A single permittivity is a mean over directions, and the single index and the reflectance follow from the mean electronic permittivity. The principal indices are listed lowest first, and the birefringence is their spread.", "Tensors have x along a and y in the plane of a and b, and a Born tensor is that of the atom at its site's listed position, with a row for each direction of the field. An element's sites are numbered in the structure's order.", "The listed frequencies are harmonic, at Γ and transverse, with each degenerate set given once, and a negative one is imaginary. Stability away from Γ wasn't calculated.", "The remaining notes are on the crystal's structure and ground state.", "The gap in r²SCAN is typically 20 to 30% too narrow, by our tests."], "structure": {"cell": {"a": 3.972, "c": 4.113}, "sites": [["Ba", "1a", 0, 0, 0], ["Ti", "1b", 0.5, 0.5, 0.4819], ["O", "1b", 0.5, 0.5, 0.0391], ["O", "2c", 0.5, 0, 0.5221]], "relaxed_in": "r²SCAN", "starting_structure": "a measured one from the Crystallography Open Database"}, "values": {"static_permittivity": null, "electronic_permittivity": 5.46, "ionic_permittivity": null, "refractive_index": 2.34, "principal_refractive_indices": [2.233, 2.386, 2.386], "birefringence": 0.152, "reflectance_below_the_gap": 0.16, "electronic_polarisability_Å3_per_formula_unit": 9.26, "static_permittivity_tensor": null, "electronic_permittivity_tensor": [[5.69, 0, 0], [0, 5.69, 0], [0, 0, 4.99]], "born_charges_e": [{"site": "Ba", "mean": 2.76, "tensor": [[2.71, 0, 0], [0, 2.71, 0], [0, 0, 2.85]]}, {"site": "Ti", "mean": 6.3, "tensor": [[6.8, 0, 0], [0, 6.8, 0], [0, 0, 5.3]]}, {"site": "O1", "mean": -2.75, "tensor": [[-1.96, 0, 0], [0, -1.96, 0], [0, 0, -4.31]]}, {"site": "O2", "mean": -3.16, "tensor": [[-2.1, 0, 0], [0, -5.45, 0], [0, 0, -1.92]]}], "infrared_active_frequencies_cm-1": [-129, 167, 176, 305, 358, 472, 552], "permittivity_that_each_adds": null, "other_optical_frequencies_cm-1": [294], "highest_polar_longitudinal_frequency_cm-1": 739}, "measured": ["The measured highest Raman-active phonon that isn't an LO mode is 515 cm⁻¹, by Raman scattering, on a single crystal (Zhang et al., arXiv:2511.14974, 2025).", "The measured static permittivity is 56, along c, clamped, at constant strain, at room temperature, by impedance measurement, on a single crystal of one domain (Li et al., Eighth International Meeting on Ferroelectricity, 1993).", "Another published value of the static permittivity is 127, along c, at constant stress, at room temperature, by impedance measurement, on a single crystal of one domain (Li et al., Eighth International Meeting on Ferroelectricity, 1993).", "The measured static permittivity is 1980, in the basal plane, clamped, at constant strain, at room temperature, by impedance measurement, on a single crystal of one domain (Li et al., Eighth International Meeting on Ferroelectricity, 1993).", "Another published value of the static permittivity is 4100, in the basal plane, at constant stress, at room temperature, by impedance measurement, on a single crystal of one domain (Li et al., Eighth International Meeting on Ferroelectricity, 1993).", "A measured frequency includes anharmonicity, which a harmonic one leaves out, and a mode that the measurement doesn't see can lie higher.", "A static permittivity can change greatly with temperature where a phonon is soft.", "Measured: electronic permittivity 5.76 (approximate, square of visible refractive index 2.4).", "Measured: electronic permittivity 5.8 (from n squared).", "Measured: electronic permittivity 5.76 (square of refractive index).", "Measured: highest zone-centre phonon 515 cm⁻¹ (single crystal, Raman).", "Measured: refractive index 2.4 (average).", "Measured: refractive index 2.365 (at 546 nm).", "Measured: refractive index 2.4 (perovskite).", "Measured: size of the birefringence 0.097 (single crystal, at 450 nm).", "Measured: size of the birefringence 0.055 (tetragonal, single crystal, at 589 nm, 298 K).", "Measured: size of the birefringence 0.073 (tetragonal, single crystal, 293 K, average of four crystals, optically negative)."], "ground_state": {"method": "r²SCAN", "program": "dft", "energy_above_hull_meV_per_atom": 0, "magnetic_order": "none"}, "notes_on_the_results": {"notes": ["The static permittivity is too unsure to count as a result. A vibration at Γ is imaginary, at 129i cm⁻¹, so in r²SCAN the crystal would distort, unless zero-point motion or heat holds it. The ions' response holds only at a minimum. Moving the atoms along the vibration at 129i cm⁻¹ would lower the space group to Cm or Pm, or further, depending on how its components are combined. From the electrons and the real vibrations alone, the static permittivity would be 8.84 in the plane of a and b and 21.0 along c, with a mean of 12.9.", "The lowest optical vibration's kinetic energy is 54% O and 46% Ti, and the highest one's 96% O.", "By site, the lowest vibration's kinetic energy is 48% O2 and 46% Ti."], "on_the_method": {"known_error": "In our tests against measurements, in r²SCAN, electronic permittivities over 5, in transition metals' compounds, were typically 16% too high (12 crystals)."}}, "run_times": {"this_property": ["r²SCAN DFPT Γ-point phonons, permittivity and Born charges with their ground state (5 atoms, 250 k-points, 360-point k-mesh for the field's response in a reduced basis): 2.4 min on 4 vCPUs (Intel Xeon)."]}}